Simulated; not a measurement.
{"formula": "ZrMoMn", "space_group": "Imma", "property": "altermagnetism and spin splitting", "method": {"name": "r²SCAN", "program": "dft", "known_error": "Its classing of a given order agreed with a second analysis for all 137 antiferromagnets in our tests, so it is as sure as the calculated order and structure."}, "notes": ["The remaining notes are on the crystal's structure and ground state.", "r²SCAN can give a metal moments that are too large, or that the real one lacks, and can choose the wrong order."], "structure": {"cell": {"a": 5.122, "b": 5.32, "c": 7.461}, "sites": [["Zr", "4e", 0, 0.25, 0.6257], ["Mo", "4c", 0.25, 0.25, 0.25], ["Mn", "4a", 0, 0, 0]], "relaxed_in": "r²SCAN", "starting_structure": "a calculated one, made by putting other elements into a structure from the Materials Project or the Crystallography Open Database and relaxing it with the learned potential PET-OMat"}, "values": {"is_altermagnet": false, "largest_spin_moment_within_a_sphere_μB": 2.75, "best_other_order_less_best_altermagnet_meV_per_magnetic_atom": -188}, "ground_state": {"method": "r²SCAN", "program": "dft", "energy_above_hull_meV_per_atom": 41, "magnetic_order": "antiferromagnetic"}, "notes_on_the_results": {"notes": ["In the calculated order, spins are parallel out to 2.66 Å, and opposed in all of the Mn–Mn pairs at 4.52 Å and in none at 5.12 Å. The real crystal's pattern can be another.", "It isn't an altermagnet, since a translation takes one spin's atoms to the other's, which makes the two spins' bands the same at every k-point. Of the orders that were searched, the best altermagnet lies 188 meV per Mn higher. That compares the best order of each sort on the structure and k-points of the search's rougher runs, and so leaves out what each gains by relaxing."]}}